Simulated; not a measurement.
{"formula": "RhPd5Al6", "space_group": "Cmmm", "property": "electric field gradients and quadrupole couplings", "method": {"name": "r²SCAN", "program": "our DFT code", "known_error": "In our tests on 74 crystals, 83 quadrupole couplings of various elements lay typically 10% from the measured ones, and within 25% four times in five, though small ones can be far off."}, "notes": ["The gradients are for atoms at rest. Vzz is the tensor's principal value of largest size. A coupling is the size of eQVzz/h, for the isotope's tabulated quadrupole moment Q (Stone, IAEA, INDC(NDS)-0833, 2021). A site's number counts its element's sites in the structure's order."], "caution": "Some of these results are doubtful; see the notes after them.", "structure": {"cell": {"a": 4.298, "b": 12.91, "c": 6.077}, "sites": [["Rh", "2a", 0, 0, 0], ["Pd", "2d", 0, 0, 0.5], ["Pd", "4i", 0, 0.3331, 0], ["Pd", "4j", 0, 0.3319, 0.5], ["Al", "4l", 0, 0.5, 0.2455], ["Al", "8n", 0, 0.1644, 0.2478]], "relaxed_in": "r²SCAN", "starting_structure": "a calculated one from the Alexandria database"}, "values": {"sites": {"Rh": {"Vzz_1e21_V_per_m2": null}, "Pd1": {"Vzz_1e21_V_per_m2": -2.01, "asymmetry": 0.17, "isotope": "105Pd", "quadrupole_coupling_size_MHz": 32.0, "highest_NQR_line_MHz": 9.56}, "Pd2": {"Vzz_1e21_V_per_m2": 0.91, "asymmetry": 0.12, "isotope": "105Pd", "quadrupole_coupling_size_MHz": 14.5, "highest_NQR_line_MHz": 4.34}, "Pd3": {"Vzz_1e21_V_per_m2": 0.53, "asymmetry": 0.09, "isotope": "105Pd", "quadrupole_coupling_size_MHz": 8.48, "highest_NQR_line_MHz": 2.54}, "Al1": {"Vzz_1e21_V_per_m2": -0.56, "asymmetry": 0.86, "Vzz_axis": "along a", "isotope": "27Al", "quadrupole_coupling_size_MHz": 1.99, "highest_NQR_line_MHz": 0.538}, "Al2": {"Vzz_1e21_V_per_m2": -0.53, "asymmetry": 0.04, "Vzz_axis": "along its bonds to Pd and Rh", "isotope": "27Al", "quadrupole_coupling_size_MHz": 1.88, "highest_NQR_line_MHz": 0.565}}}, "ground_state": {"method": "r²SCAN", "program": "our DFT code", "energy_above_hull_meV_per_atom": 49, "magnetic_order": "none"}, "notes_on_the_results": {"notes": ["In 10²¹ V/m², Vzz comes out as +0.53 (asymmetry 0.33) at Rh. That isn't given as a value, since it changes much with the k-points.", "By Löwdin's projections, Al1's p orbital along the axis of Vzz holds 0.75 electrons, and the two across it 0.74 each on average; Al2's p orbital along the axis of Vzz holds 0.76 electrons, and the two across it 0.75 each on average. These counts move charge from anions to cations, so they compare only between sites with like neighbours, and to about 0.03 electron. In our tests an imbalance of under 0.2 electron followed the gradient poorly.", "The gradient at Pd1, Pd2 and Pd3 is what is left of large parts that cancel. In our repeats of gradients over 0.3 × 10²¹ V/m² that passed our other checks, our DFT code's and VASP's sizes differed by over a quarter at 3 of 36 sites of Pd and 12 of 55 of Pt.", "At Pd1, Pd2 and Pd3, a coarser mesh of k-points may change the gradient by up to a quarter, or by 0.04 × 10²¹ V/m² where it is small.", "Where the asymmetry is near 1, Vzz's sign and axis say little."]}, "run_times": {"this_property": ["Our DFT code, r²SCAN single point with electric field gradients, 2 runs (12 atoms): 8 s (540 k-points) and 11 s (1,050 k-points) on 16 vCPUs (AMD EPYC).", "Our DFT code, r²SCAN single point (12 atoms, 540 k-points): 11 s on 16 vCPUs (AMD EPYC).", "Together these used 8.0 vCPU-minutes."]}}